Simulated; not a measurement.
{"formula": "CsLiZn2H6", "space_group": "C2/c", "property": "Bader charges", "method": {"name": "r²SCAN, with Bader's analysis of the density", "program": "our DFT code", "known_error": "In our tests on over 100 crystals, our DFT code's and VASP's mean charges of an element differed by 0.01 e in the median, and by about 0.3 e at most, in perchlorates, where our DFT code's match a calculation with all the electrons."}, "notes": ["Sites are numbered by element in the order of the structure's list, and are given only where an element's atoms differ by 0.05 e or more.", "A Bader charge is not an oxidation state: in a salt it's usually smaller, and in an alloy it also counts how the atoms share the space.", "Our own script averages the atoms' charges, and gives any maximum of the density on a bond between two like atoms of a non-metal or metalloid to those atoms.", "The remaining notes are on the crystal's structure and ground state.", "The gap in r²SCAN is typically 20 to 30% too narrow, by our tests."], "values": {"mean_charges_e": {"Cs": 0.85, "Li": 0.87, "Zn": 0.71, "H": -0.52}, "charges_of_unlike_sites_e": {"H1": -0.63, "H2": -0.47, "H3": -0.47}, "mean_basin_volumes_Å3": {"Cs": 41.4, "Li": 3.7, "Zn": 18.5, "H": 13.0}}, "structure": {"cell": {"a": 9.942, "b": 13.39, "c": 5.11, "beta": 100.82}, "sites": [["Cs", "4e", 0, 0.205, 0.25], ["Li", "4e", 0, 0.5148, 0.25], ["Zn", "8f", 0.2472, 0.4319, 0.1185], ["H", "8f", 0.079, 0.4224, 0.057], ["H", "8f", 0.175, 0.1684, 0.7918], ["H", "8f", 0.2099, 0.0292, 0.1718]], "relaxed_in": "r²SCAN", "starting_structure": "a calculated one from the Alexandria database"}, "ground_state": {"method": "r²SCAN", "program": "our DFT code", "energy_above_hull_meV_per_atom": 14, "magnetic_order": "none"}, "notes_on_the_results": {"notes": ["The basins leave out 4% of the cell, where the density is under 0.001 electrons per bohr³."]}, "run_times": {"this_property": ["Our DFT code, r²SCAN single point with Bader charges (20 atoms, 135 k-points): 11 s on 16 vCPUs (Intel Xeon)."]}}